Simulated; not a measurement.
{"title": "The resistivity that dilute O adds to LuSi", "method": "Plane-wave PAW DFT in our DFT code, at 570 eV with a Fermi–Dirac smearing of 0.1 eV. In a small cell of 64 sites, r²SCAN relaxed each defect from one or more shaken starts with no symmetry, and the lowest end was searched for lower electronic and magnetic states in each functional but LAK, which is run without spin, and only where r²SCAN finds no moment. A moment that gains under 0.01 eV is dropped. That form, and up to two within 0.2 eV of it, were then relaxed with their symmetry held in a large cell of 192 sites at the crystal's own lattice, which chose between them. The resistivity is that of a lone defect in the infinite metal, to all orders in the large cell's self-consistent potential (on 3×3×3 k-points), and is averaged over its equivalent sites and orientations. One at.% is one defect for each 100 of the crystal's atoms. PBEsol, RPBE and LAK take the same structure, scaled to their own volume of the crystal. It's the cold, dilute limit, with no phonons, clusters or Kondo effect, and with no spin–orbit coupling unless that is named.", "our tests": "In our r²SCAN tests on about ten symmetric defects in six good metals, a denser mesh or a smearing of 0.04 eV changed the resistivity by at most 2%, and a cell of half the size by at most 4% (or 5% for one very weak scatterer). On 28 impurities' places, about twice as many fresh starts of the same kinds found nothing lower by more than about 0.01 eV, but other kinds of start often did. The functionals' spread is no bound on the error. Every guest between the sites also had a separate search, which began with it in a host atom's place. That found a lower form for about one in twelve, all in compounds, and their records give that form or tell of it. About half of all the guests between the sites also had a wider search in VASP, which led to a form lower than ours for about 4% of them, so some of the rest probably have one too. Where H, B, C, N, O, F, P, S, Cl or Ar stands for a host atom, it was also searched from farther off that site. That found a lower form or pair at about one site in five, as their records say. Other guests had that search only in a few roomy hosts. About 600 of the searched sites also had a wider search in VASP, which led to a still lower form or pair at about 4% of them, so some of the rest probably have one too.", "lab check": "This method passed its lab check on elemental metals. The main method differed from the measured residual resistivities of 67 solutes and vacancies, in 12 elemental metals, by 30% on average, where our limit for passing is 35%. The 6 vacancies were off by a factor of 1.6 on average (5 too high), and the 12 solutes in cobalt by a factor of 1.6 on average (11 too low). The worst was a magnetic solute, too low by a factor of 4.9 in r²SCAN, but within a quarter in three other functionals. The main method differed from 6 less certain values, among them Ru's only two, by a factor of 2.3 on average. We found no measurement for Rh, Ir or a compound.", "host": {"formula": "LuSi", "structure": "CrB type", "space group": "Cmcm (63)", "a, b and c in r²SCAN, Å": [4.134, 10.233, 3.75]}, "defects": [{"defect": "O between the sites", "the added resistivity in the dilute limit, in µΩ·cm per at.%, as a mean over directions": {"r²SCAN": 28.9, "PBEsol": 27.3, "RPBE": 28.5, "LAK": 29.0}, "the methods' range, as % of their mean": 6, "that resistivity along each axis, in r²SCAN": {"a": 41.9, "b": 36.8, "c": 7.98}, "that resistivity from the small cell, in r²SCAN": {"relaxed": 28.9}, "the relaxed defect, in r²SCAN": {"nearest atoms' distances from it, Å (and those of their sites in the perfect crystal)": ["2 Lu at 2.20 (2.26)", "2 Lu at 2.20 (2.31)", "2 Si at 2.61 (2.42)"], "largest move of a host atom, Å": 0.2, "swelling of the crystal at a fixed number of sites, Å³, from the stress": 7.3, "Bader charge, e": -1.4, "host atoms' median Bader charges, e": {"Lu": 1.46, "Si": -1.46}}, "search": {"starts": 7, "of which ended in this form": 3, "next lowest ends, in r²SCAN": [{"eV higher, in the small cell": 1.12, "nearest atoms": {"Si": 1}, "shortest distance, Å": 1.73}, {"eV higher, in the small cell": 1.21, "nearest atoms": {"Si": 1}, "shortest distance, Å": 1.7}, {"eV higher, in the small cell": 2.16, "nearest atoms": {"Si": 2, "Lu": 2}, "shortest distance, Å": 1.75}]}}, {"defect": "O beside a vacancy on the Lu site", "the added resistivity in the dilute limit, in µΩ·cm per at.%, as a mean over directions": {"r²SCAN": 68.3, "PBEsol": 66.3, "RPBE": 65.5, "LAK": 66.3}, "the methods' range, as % of their mean": 4, "that resistivity along each axis, in r²SCAN": {"a": 104.0, "b": 84.9, "c": 16.2}, "that resistivity from the small cell, in r²SCAN": {"relaxed": 68.6, "with the host's atoms left on their sites": 66.7}, "the relaxed defect, in r²SCAN": {"nearest atoms' distances from it, Å (and those of their sites in the perfect crystal)": ["1 Si at 1.83 (1.77)", "1 Lu at 2.15 (2.14)", "2 Lu at 2.17 (2.21)"], "largest move of a host atom, Å": 0.19, "distance from the site's middle, Å": 2.97, "swelling of the crystal at a fixed number of sites, Å³, from the stress": 6.8, "Bader charge, e": -1.55, "host atoms' median Bader charges, e": {"Lu": 1.46, "Si": -1.46}}, "search": {"starts": 7, "of which ended in this form": 2, "next lowest ends, in r²SCAN": [{"eV higher, in the small cell": 0.51, "nearest atoms": {"Si": 1}, "shortest distance, Å": 1.71}, {"eV higher, in the small cell": 0.64, "nearest atoms": {"Si": 1}, "shortest distance, Å": 1.69}, {"eV higher, in the small cell": 2.68, "nearest atoms": {"Si": 1}, "shortest distance, Å": 1.8}]}, "doubts": ["Some of these results are doubtful; see the notes after them."], "notes_on_the_results": {"doubts": ["In r²SCAN it lies 0.3 eV above two separate defects, O between the sites and a vacancy on the Lu site, so it's probably only metastable against parting into those."]}}, {"defect": "O bound to a vacancy on the Si site", "the added resistivity in the dilute limit, in µΩ·cm per at.%, as a mean over directions": {"r²SCAN": 52.3, "PBEsol": 49.9, "RPBE": 50.9, "LAK": 52.4}, "the methods' range, as % of their mean": 5, "that resistivity along each axis, in r²SCAN": {"a": 91.5, "b": 51.9, "c": 13.6}, "that resistivity from the small cell, in r²SCAN": {"relaxed": 53.7, "with the host's atoms left on their sites": 49.3}, "the relaxed defect, in r²SCAN": {"nearest atoms' distances from it, Å (and those of their sites in the perfect crystal)": ["1 Lu at 2.06 (1.98)", "2 Lu at 2.16 (2.38)"], "largest move of a host atom, Å": 0.22, "distance from the site's middle, Å": 1.2, "swelling of the crystal at a fixed number of sites, Å³, from the stress": 2.1, "Bader charge, e": -1.41, "host atoms' median Bader charges, e": {"Lu": 1.46, "Si": -1.46}}, "search": {"starts": 7, "of which ended in this form": 4, "next lowest ends, in r²SCAN": [{"eV higher, in the large cell": 0.03, "nearest atoms": {"Lu": 3}, "shortest distance, Å": 2.05}]}, "doubts": ["Some of these results are doubtful; see the notes after them."], "notes_on_the_results": {"doubts": ["Another form lies within 0.04 eV, and may be the real one."]}}], "where it sits": {"about": "Each place's energy over the lowest one's, in eV, with any host atom that it replaces returned to the crystal. Vibrations are left out, and this doesn't say how much dissolves. The energies depend on the host's chemical potentials, and are given at the two outer bounds, where one of its own point defects costs nothing. A compound that forms a second phase first can stop an eV or more short of either. A functional is left out if those defects lack it, or if in it they would form by themselves. A place that is lowest at both bounds is lowest at any composition, and otherwise these don't settle it.", "at the bound that is rich in Lu": {"between the sites": {"r²SCAN": 1.05, "PBEsol": 0.94, "RPBE": 0.96}, "beside a vacancy on the Lu site": {"r²SCAN": 5.54, "PBEsol": 5.73, "RPBE": 4.87}, "bound to a vacancy on the Si site": {"r²SCAN": 0.0, "PBEsol": 0.0, "RPBE": 0.0}}, "at the bound that is rich in Si": {"between the sites": {"r²SCAN": 0.0, "PBEsol": 0.0, "RPBE": 0.0}, "beside a vacancy on the Lu site": {"r²SCAN": 0.93, "PBEsol": 1.25, "RPBE": 0.83}, "bound to a vacancy on the Si site": {"r²SCAN": 2.5, "PBEsol": 2.6, "RPBE": 2.12}}, "halfway between those": {"between the sites": {"r²SCAN": 0.0, "PBEsol": 0.0, "RPBE": 0.0}, "beside a vacancy on the Lu site": {"r²SCAN": 2.71, "PBEsol": 3.02, "RPBE": 2.37}, "bound to a vacancy on the Si site": {"r²SCAN": 0.72, "PBEsol": 0.83, "RPBE": 0.58}}}, "series": ["The resistivity of O between the sites in conductors for wiring", "The resistivity of foreign atoms between the sites of LuSi", "The resistivity of O in place of an atom in conductors for wiring", "The resistivity of foreign atoms on the Lu site of LuSi", "The resistivity of foreign atoms on the Si site of LuSi"], "structures, in r²SCAN": {"crystal": {"primitive vectors, Å": [[0.0, 0.0, -3.7496], [-4.1341, 0.0, 0.0], [-2.0671, 5.1165, 0.0]], "atoms, Å": ["Lu -4.1341 1.4368 -2.8122", "Lu -2.0671 3.6797 -0.9374", "Si -4.1341 4.3125 -2.8122", "Si -2.0671 0.804 -0.9374"], "supercell, in primitive vectors": [[0, -4, 0], [3, 1, 2], [-3, 1, 2]]}, "O between the sites": {"place in the crystal, Å": [-4.134, 2.778, -0.937], "nearest atoms, from there": ["O 0 0 0", "Lu 0 -1.31 -1.762", "Lu 0 -1.31 1.762", "Lu -2.025 0.85 0", "Lu 2.025 0.85 0", "Si 0 1.69 -1.993", "Si 0 1.69 1.993", "Si -2.16 -2.11 0", "Si 2.16 -2.11 0", "Si 0 3.198 0", "Lu 0 -4.231 0", "Lu -2.06 0.905 -3.742", "Lu 2.06 0.905 -3.742", "Lu -2.06 0.905 3.742", "Lu 2.06 0.905 3.742", "Si 2.078 -3.625 1.89", "Si -2.078 -3.625 1.89", "Si 2.078 -3.625 -1.89", "Si -2.078 -3.625 -1.89", "Si -2.06 -1.97 -3.731", "Si 2.06 -1.97 -3.731", "Si -2.06 -1.97 3.731", "Si 2.06 -1.97 3.731", "Lu 2.071 3.783 1.876", "Lu -2.071 3.783 1.876", "Lu 2.071 3.783 -1.876", "Lu -2.071 3.783 -1.876"]}, "O beside a vacancy on the Lu site": {"place in the crystal, Å": [-4.134, 1.437, -2.812], "nearest atoms, from there": ["Si -2.028 -0.662 -1.84", "Si 2.028 -0.662 -1.84", "Si -2.081 -0.742 1.847", "Si 2.081 -0.742 1.847", "O 0 1.692 2.439", "Si 0 3.051 -0.082", "Si 2.089 -2.265 -0.015", "Si -2.089 -2.265 -0.015", "Lu 0 -2.833 -1.861", "Lu 0 -2.845 1.848", "Lu -2.033 2.181 1.851", "Lu 2.033 2.181 1.851", "Lu -2.048 2.228 -1.862", "Lu 2.048 2.228 -1.862", "Lu 0 -0.04 3.709", "Lu 0 -0.003 -3.761", "Lu -4.166 -0.015 -0.001", "Lu 4.166 -0.015 -0.001", "Si 0 2.874 -3.738", "Si 0 2.94 3.782", "Si 2.079 -2.236 -3.744", "Si -2.079 -2.236 -3.744", "Si 2.087 -2.271 3.75", "Si -2.087 -2.271 3.75", "Si 0 4.545 -1.918", "Si 0 4.61 1.852"]}, "O bound to a vacancy on the Si site": {"place in the crystal, Å": [-4.134, 4.312, -2.812], "nearest atoms, from there": ["O 0.651 -1.004 0", "Si -0.038 1.624 1.889", "Si -0.038 1.624 -1.889", "Lu 1.893 -0.653 -1.736", "Lu 1.893 -0.653 1.736", "Lu -2.002 -0.609 -1.874", "Lu -2.002 -0.609 1.874", "Lu 0.047 -2.968 0", "Lu 2.016 2.283 0", "Lu -2.049 2.273 0", "Si -0.004 0.019 -3.765", "Si -0.004 0.019 3.765", "Si -4.06 0.011 0", "Si 4.088 0.001 0", "Si -2.038 -3.507 -1.876", "Si -2.038 -3.507 1.876", "Si 2.084 -3.564 -1.883", "Si 2.084 -3.564 1.883", "Lu 0.005 -2.885 -3.78", "Lu 0.005 -2.885 3.78", "Si 4.098 1.61 1.87", "Si 4.098 1.61 -1.87", "Si -4.118 1.617 1.878", "Si -4.118 1.617 -1.878", "Lu 2.03 2.244 3.745", "Lu 2.03 2.244 -3.745"]}}, "run_times": ["r²SCAN relaxation of the perfect crystal in our DFT code (4 atoms): 30 s on 8 vCPUs (AMD EPYC).", "r²SCAN relaxations from several starts, without symmetry, in our DFT code, 3 runs (64 to 65 atoms): 1,977 to 2,859 s each on 16 vCPUs (AMD EPYC, AMD EPYC 9755).", "r²SCAN search for lower electronic states in our DFT code, 3 runs (64 to 65 atoms): 527 to 999 s each on 16 vCPUs (AMD EPYC, Intel Xeon 6975P-C).", "PBEsol stresses of the perfect crystal, for its volume, in our DFT code (4 atoms): 55 s on 8 vCPUs (AMD EPYC).", "PBEsol search for lower electronic states in our DFT code (65 atoms): 257 s on 16 vCPUs (AMD EPYC).", "RPBE stresses of the perfect crystal, for its volume, in our DFT code (4 atoms): 52 s on 8 vCPUs (AMD EPYC).", "RPBE search for lower electronic states in our DFT code, 3 runs (64 to 65 atoms): 219 to 814 s each on 16 vCPUs (AMD EPYC, AMD EPYC 9755, AMD EPYC 9R45).", "r²SCAN relaxation in our DFT code, in which at least one calculation stopped for want of memory, 4 runs: 105 to 1,609 s each on 16 vCPUs (AMD EPYC 9R45, Intel Xeon 6975P-C, Intel Xeon Platinum 8375C).", "r²SCAN relaxation in our DFT code, 4 runs (192 to 193 atoms): 26 to 40 s each on one H100.", "r²SCAN residual resistivity in our DFT code, 6 runs (64 to 193 atoms): 130 to 2,496 s each on 16 vCPUs (AMD EPYC, AMD EPYC 9R45, Intel Xeon, Intel Xeon 6975P-C, Intel Xeon Platinum 8259CL).", "PBEsol residual resistivity in our DFT code (193 atoms): 442 s on 16 vCPUs (AMD EPYC).", "RPBE residual resistivity in our DFT code (193 atoms): 909 s on 16 vCPUs (Intel Xeon 6975P-C).", "LAK stresses of the perfect crystal, for its volume, in our DFT code (4 atoms): 60 s on 8 vCPUs (AMD EPYC).", "LAK residual resistivity in our DFT code, in which at least one calculation stopped for want of memory, 3 runs: 144 to 164 s each on 16 vCPUs (Intel Xeon 6975P-C).", "LAK residual resistivity in our DFT code, 3 runs (192 to 193 atoms): 36 to 44 s each on one H100.", "r²SCAN single point on the perfect supercell in our DFT code, 2 runs (64 to 192 atoms): 26 to 325 s each on 16 vCPUs (AMD EPYC, Intel Xeon).", "PBEsol single point on the perfect supercell in our DFT code (192 atoms): 92 s on 16 vCPUs (Intel Xeon 6975P-C).", "RPBE single point on the perfect supercell in our DFT code (192 atoms): 166 s on 16 vCPUs (AMD EPYC 9755).", "r²SCAN stresses of the perfect crystal, for its volume, in our DFT code (4 atoms): 90 s on 8 vCPUs (AMD EPYC).", "PBEsol search for lower electronic states in our DFT code, in which at least one calculation stopped for want of memory, 2 runs: 689 to 789 s each on 16 vCPUs (Intel Xeon, Intel Xeon 6975P-C).", "PBEsol search for lower electronic states in our DFT code, 2 runs (64 atoms): 23 to 24 s each on one H100.", "r²SCAN residual resistivity in our DFT code, in which at least one calculation stopped for want of memory, 2 runs: 111 to 214 s each on 16 vCPUs (AMD EPYC, AMD EPYC 9755).", "r²SCAN residual resistivity in our DFT code, 2 runs (192 atoms): 37 to 50 s each on one H100.", "PBEsol residual resistivity in our DFT code, in which at least one calculation stopped for want of memory, 2 runs: 119 to 667 s each on 16 vCPUs (Intel Xeon).", "PBEsol residual resistivity in our DFT code, 2 runs (192 atoms): 31 to 32 s each on one H100.", "RPBE residual resistivity in our DFT code, in which at least one calculation stopped for want of memory, 2 runs: 113 to 169 s each on 16 vCPUs (AMD EPYC, Intel Xeon).", "RPBE residual resistivity in our DFT code, 2 runs (192 atoms): 29 to 54 s each on one H100."]}